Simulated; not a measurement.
{"material": "amorphous In₅₄Al₂₅W₁₂Zn₉ oxide", "nominal_atomic_percent": {"Al": 9.49, "In": 20.49, "O": 62.05, "W": 4.55, "Zn": 3.42}, "how_its_cells_were_made": "The learned potential PET-MAD-S 1.6 cooled 6 melts of about 100 atoms (starting temperature 3000 to 3600 K) at 67 to 78 K/ps, with its pressure corrected to DFT's, to 45% of their starting temperature, and then to 300 K in a few ps. VASP, in r²SCAN+rVV10 without spin, then relaxed each glass's atoms and volume at 0 K. Springs kept the hot anions from pairing. So fast a quench leaves more disorder than a real glass has, and the composition may really crystallise or unmix.", "cells": 6, "density": {"method": "The volume that VASP's r²SCAN+rVV10 gave after the learned potential's quench.", "known_error": "It was 4% from the measured density (root mean square) in 45 oxide glasses and dense films.", "g_per_cm3": 6.05}, "thermal_conductivity": {"method": "Calculated by the harmonic theory of Allen and Feldman, in r²SCAN+rVV10 without spin, by our plane-wave PAW DFT code. That relaxed each cell's atoms again at its volume, to 0.003 eV/Å, and found its force constants by perturbation theory, at 500 eV and Γ. They were interpolated to 4×4×4 wavevectors, with the long-ranged forces of the Born charges. A mode's diffusivity sums its couplings to the others by the heat flux, and we gave that sum's delta function a Gaussian's standard deviation of 1.1 to 1.2 meV, which is four spacings of the lower half of the modes. The modes have Bose–Einstein statistics, and the structure is frozen at every temperature. Anharmonicity, the long free paths of sound waves, any electrons' heat and a film's interfaces are left out.", "known_error": "It usually reads low, and it failed its check on films. For about 55 bulk oxide glasses at room temperature, it gave a median 0.8 of the measured value, and 0.65 to 1.1 for eight in ten. About a quarter of those were measured as diffusivities, which we multiplied by our own heat capacities. For 19 oxide and nitride films the median was 0.8 too, but that range was 0.5 to 1.6, and it predicted the changes between one laboratory's films no better than assuming none. In–Zn and In–Ga–Zn oxides read 0.45 to 0.75, and no oxide of Hf or Zr could be checked. Other temperatures are nearly unchecked, and the cold values can be much lower still, as Si₃N₄'s was at 100 K.", "numerical_tests": "In tests on three to fourteen oxide cells each, other k-points, a higher cutoff or HSE06 moved the value at 300 K by under 2%. Twice the atoms moved Al₂O₃'s by 2%, and SiO₂'s by −1 ± 8%. VASP's force constants, with our own sum, agreed within 3% in two cells.", "cautions": ["Some of these results are doubtful; see the notes after them."], "at_300_k_w_per_m_k": 0.7, "its_standard_error_over_the_cells": 0.02, "by_cell_at_300_k_w_per_m_k": {"1": 0.729, "2": 0.732, "3": 0.742, "4": 0.635, "5": 0.644, "6": 0.721}, "thermal_diffusivity_at_300_k_mm2_per_s": 0.29, "by_temperature_w_per_m_k": {"100 K": 0.384, "150 K": 0.506, "200 K": 0.593, "250 K": 0.656, "300 K": 0.7, "400 K": 0.757, "500 K": 0.789, "600 K": 0.808}, "notes_on_the_results": {"cautions": ["In cell 1, some interpolated modes away from Γ are imaginary, and are left out."]}}, "minimum_thermal_conductivity": {"method": "Cahill and Pohl's formula, for comparison, with the speeds of sound from Voigt's averages of VASP's r²SCAN+rVV10 elastic constants. For those a learned potential proposed how the ions follow a strain.", "known_error": "For about 75 oxides and nitrides, the value at 300 K was a median 1.0 times the measured one, and 0.7 to 1.6 for eight in ten. Such cells' Young's moduli average about a fifth under the measured ones, so the speeds are probably a tenth low.", "longitudinal_and_transverse_speeds_km_per_s": [4.85, 2.47], "at_300_k_w_per_m_k": 0.9, "at_high_temperature_w_per_m_k": 1.0}, "thermodynamics": {"method": "Our harmonic sums over the same r²SCAN+rVV10 modes of our DFT code, at constant volume.", "known_error": "They weren't checked against measurements. They leave out anharmonicity, expansion, the glass transition and the configurational entropy.", "heat_capacity_j_per_g_k": {"100 K": 0.173, "150 K": 0.252, "200 K": 0.315, "250 K": 0.364, "300 K": 0.399, "400 K": 0.447, "500 K": 0.474, "600 K": 0.491}, "vibrational_entropy_at_300_k_j_per_k_and_mole_of_atoms": 20.4, "zero_point_energy_mev_per_atom": 69.8}, "vibrations": {"method": "Our sums over the same harmonic r²SCAN+rVV10 modes and Allen–Feldman diffusivities of our DFT code, with the cells pooled. A participation ratio is 1 where all atoms share a mode's energy equally.", "known_error": "They weren't checked against measurements. In four cells of various glasses, VASP's wavenumbers agreed within about 5 cm⁻¹ (root mean square). So small a cell describes the lowest band poorly, and overstates a localised mode's participation ratio.", "columns": ["per cent of the modes", "their mean diffusivity in mm²/s", "per cent of the conductivity at 300 K", "their mean participation ratio at Γ", "per cent of the infrared intensity at Γ, by the Born charges of every cell"], "by_wavenumber_per_cm": {"0 to 100": [10.8, 0.493, 24.4, 0.23, 1.5], "100 to 200": [19.3, 0.351, 30.0, 0.32, 5.8], "200 to 300": [14.4, 0.256, 15.2, 0.36, 10.3], "300 to 400": [13.2, 0.214, 10.4, 0.31, 12.6], "400 to 500": [12.1, 0.211, 8.1, 0.27, 17.5], "500 to 600": [11.0, 0.198, 5.8, 0.23, 17.7], "600 to 700": [7.9, 0.192, 3.4, 0.18, 13.7], "700 to 800": [6.1, 0.175, 1.9, 0.13, 11.7], "800 to 900": [3.7, 0.149, 0.8, 0.08, 6.5], "900 to 1000": [1.6, 0.028, 0.0, 0.03, 2.4], "1000 to 1100": [0.1, 0.021, 0.0, 0.02, 0.1]}}, "dielectric_response": {"method": "Perturbation theory in r²SCAN+rVV10 by our DFT code, on a shifted 2×2×2 mesh, with the ions' part from the harmonic modes at Γ. One soft mode can dominate that part in a cell, so these are medians over every cell.", "known_error": "These weren't themselves checked against measurements. In 356 oxide cells both constants were a median 2% above those of a method in VASP, whose static constant erred by about 25% against measured oxides. That one was 1.6 to 1.8 times too high for five of nine films with much La or Zr, and only 0.4 to 0.6 of the four highest measured constants, those of Nb₂O₅, SrTa₂O₆, LaLuO₃ and a bismuth borate.", "electronic_dielectric_constant": 3.96, "static_dielectric_constant": 16.5, "mean_born_charges_e": {"Al": 2.89, "In": 3.28, "O": -2.08, "W": 5.69, "Zn": 2.22}}, "run_times": ["r²SCAN+rVV10 relaxation, perturbation theory with a field and Allen–Feldman sums in our DFT code, 6 runs (99 to 101 atoms): 471 to 637 s each on 16 vCPUs (AMD EPYC)."]}